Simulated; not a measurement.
{"subject": "A step of wet etching: the Si–O bond of Si(OH)₃–OSi(NH₂)₃, attacked in water by HF with H₃O⁺, with 3 further water molecules", "context": "The cluster is a free molecule that stands for one site of silicon oxynitride, with no lattice to hold it. The etchant is met in acidified HF. Clusters and etchants are crossed systematically, so this needn't be a workable etch, and one step's rate isn't a film's etch rate.", "cluster_smiles": "N[Si](N)(N)[O:2][Si:1](O)(O)O", "etchant_smiles": "[FH:3].[OH3+]", "numbered_atoms": "1 is the centre, 2 leaves it, and 3 or an atom like it attacks. Protons on N, O, S and halogens are free to move, so the names are of the starting forms.", "total_charge": 1, "method": {"search": "A learned potential (OrbMol-v2), with a correction for the solvent that we fitted to DFT, searched at random for the complexes, intermediates and saddles, with protons passing directly or by way of the other molecules. It kept only paths on which the named etchant breaks the named bond, though a water may bind the centre too, and which leave the cluster's other bonds whole. So an attack by another of the molecules, on another bond or on a capping group may be faster. Most of that search ran on a quicker network that we taught to copy the potential, which then refined the lowest. All structures are closed shells, so no path by way of radicals, or of the solid's own electrons and holes, was searched.", "structures_and_vibrations": "B3LYP-D4 in PySCF, in a C-PCM continuum of water with SMD's radii (but at least 2 Å for metals), then converged the lowest candidates, followed each saddle downhill to both its ends by relaxations in short steps, and gave the vibrations, by differences of its forces. Its basis is def2-SVP on H to F, and def2-TZVP on heavier atoms without the main groups' f functions, with diffuse functions on N, chalcogens and halogens. Every structure, vibration and energy here is from DFT or beyond. ", "energies": "Final energies are single points by PySCF, in the def2-TZVPD basis with density fitting, in SMD's continuum of water at 25 °C, with SMD18's radii for Br and I and at least 2 Å for each metal. Elements past Kr have def2's scalar-relativistic core potentials, and there is no other relativity, no spin–orbit coupling and no counterpoise correction. The second continuum is C-PCM, with 1.2 times the van der Waals radii (1.32 Å for H, and at least 2.4 Å for metals) and no surface tensions. The values in a vacuum are on the same structures. There most ions with two or more negative charges don't bind their last electrons, which only the basis holds in. CCSD(T) is a composite estimate of its basis limit in a vacuum, with ωB97M-V's solvation energy added: Hartree–Fock in quadruple zeta, MP2's correlation extrapolated from triple and quadruple zeta (both by PySCF), and Psi4's DLPNO-CCSD(T) less its local MP2 in triple zeta, with its normal cut-offs, but for a tight one on pairs and looser ones on triples. The bases are jun-cc-pV(n+d)Z for H, B to F and Al to Cl, cc-pwCVnZ for the d block, and aug-cc-pwCVnZ less its highest diffuse shell for the heavier p block, with core potentials from Cu on. The d block's outer cores and the heavier p block's d shells are correlated, and other cores are frozen. On 14 small reactions of ours, the local approximation was 0.014 eV (0.6% of their mean size) from canonical CCSD(T) on average, and at most 0.04 eV (3%), and bound every complex a little too weakly.", "charges_and_bond_orders": "Charges, Wiberg's bond orders (both in intrinsic atomic orbitals) and frontier levels are ωB97M-V's in SMD. Atoms are numbered by their lines in that point's own structure, and angles are in degrees.", "free_energies": "A free energy adds to each method's energy the zero-point and thermal terms of a rigid rotor and harmonic oscillator, with Grimme's free-rotor entropy for soft modes, at 1 mol/L. Each state is the lowest arrangement that was found for it, with no symmetry number or entropy of conformers, so values are for one bond. Changes of conformer and of hydrogen bonds, the moves of protons away from an intermediate's centre or within the reactants' and products' complexes, and a metal's uptake of water are all taken to be fast.", "barriers_and_rates": "The barrier is the largest rise in free energy along the path, from the separate reactants, their complex, or any intermediate that is reached before that rise's top. B3LYP-D4, with estimated thermal terms, judges which minima off the path are so reached. But where such a minimum seemed deep enough to raise the barrier, and its way in lay within about 30 kJ/mol of that top, ωB97M-V at 25 °C settles it for all methods. Every method's barrier is along the path that is lowest by ωB97M-V, which needn't be its own lowest. Rates are Eyring's, with no tunnelling or recrossing. The continuum is that of pure water at 25 °C at every temperature, which is a rough stand-in for a hot or concentrated bath, and its own entropy is counted in the energy. Bringing molecules together costs a gas's entropy here, so a barrier from the separate reactants probably grows too fast with temperature, by roughly 15 kJ/mol in 100 K, and these rates give no reliable activation energy."}, "known_errors": "These calculations missed their check against measurements, in every method. On 31 measured rates of molecules in water, ωB97M-V's barriers are 13 kJ/mol (17%) off on average, which is over a hundredfold in rate. It orders 49 of 53 clearly different pairs of molecules' rates rightly, but its differences are about as far off as the measured ones are large. Against 19 etch rates of Si, Ge and their compounds, each taken as one site's barrier, it's 27 kJ/mol (30%) off, and orders only 16 of 21 clear pairs rightly, so it doesn't predict selectivities. Its 22 activation energies are 30 kJ/mol (51%) too low on average. No molecule tested an oxidation, fluoride's attack on Si, or any bond of Si or Ge but Si–O, and nothing tested HfO₂, ZrO₂, a low-k film or any III–V compound but AlN. For Si–O bonds, ωB97M-V's barriers are 13 kJ/mol (19%) too high on average for four methylsiloxanes with H₃O⁺ and OH⁻, but 30 (30%) too low against six etch rates of silica. In our own tests, three new searches in place of the one, with an earlier and less thorough way of following them up, moved 102 barriers by 4 kJ/mol (6%) on average, 13 of them by over 10, and by at most 26. Converging and vibrating the structures again in a triple-zeta basis on every atom moved 21 smaller cases' barriers by 1.2 kJ/mol (1.4%) on average, and by at most 4. The forces leave out the grid's response. Adding it, on a finer grid, moved 34 structures' free energies by 0.3 kJ/mol on average (0.4% of a typical barrier), and by at most 3.", "separate_reactants": {"about": "The zero of every level is the cluster alone at 1 mol/L, and the etchant together with its waters at 1 mol/L, each in the continuum. That leaves out the coming together of HF and H₃O⁺ from a dilute bath, whose free energy is +21 kJ/mol by ωB97M-V at 1 mol/L, from three waters round each.", "cluster": {"centre": "Si6", "centre's_charge": 1.95, "centre's_neighbours": [{"atoms": "Si6–O5", "group": "O(Si), which leaves", "length_ang": 1.632, "bond_order": 0.72, "charge": -1.03, "hydrogen_bonds_accepted": 0}, {"atoms": "Si6–O7", "group": "OH", "length_ang": 1.635, "bond_order": 0.75, "charge": -0.92, "hydrogen_bonds_accepted": 0, "angle_from_the_leaving_atom": 113}, {"atoms": "Si6–O8", "group": "OH", "length_ang": 1.639, "bond_order": 0.76, "charge": -0.94, "hydrogen_bonds_accepted": 0, "angle_from_the_leaving_atom": 107}, {"atoms": "Si6–O9", "group": "OH", "length_ang": 1.636, "bond_order": 0.75, "charge": -0.92, "hydrogen_bonds_accepted": 0, "angle_from_the_leaving_atom": 111}], "highest_filled_eV": -9.578, "lowest_empty_eV": 0.594}, "etchant_with_its_waters": {"molecules": "HF + H₃O⁺ + 3 H₂O", "highest_filled_eV": -12.274, "imaginary_modes_counted_as_real_per_cm": ["30i"]}}, "mechanism": "associative: the centre takes a new group, and the bond breaks afterwards", "lowest_path_found": [{"point": "the reactants' complex", "molecules": "Si₂H₁₀N₃O₄⁺ + HF + 4 H₂O", "free_energy_at_25_C_kJ_per_mol": {"ωB97M-V": -35.0, "PBE0-D3(BJ)": -42.9, "r²SCAN-D4": -39.7, "LC-ωPBE-D3(BJ)": -37.8, "ωB97M-V in C-PCM": -43.9}, "energy_without_thermal_terms_by_ωB97M-V_kJ_per_mol": -107.7, "centre": "Si6", "centre's_charge": 1.95, "centre's_neighbours": [{"atoms": "Si6–O5", "group": "O(Si), which leaves", "length_ang": 1.646, "bond_order": 0.66, "charge": -1.01, "hydrogen_bonds_accepted": 0}, {"atoms": "Si6–O7", "group": "OH", "length_ang": 1.63, "bond_order": 0.77, "charge": -0.94, "hydrogen_bonds_accepted": 0, "angle_from_the_leaving_atom": 108}, {"atoms": "Si6–O8", "group": "OH", "length_ang": 1.627, "bond_order": 0.77, "charge": -0.93, "hydrogen_bonds_accepted": 0, "angle_from_the_leaving_atom": 110}, {"atoms": "Si6–O9", "group": "OH", "length_ang": 1.623, "bond_order": 0.78, "charge": -0.94, "hydrogen_bonds_accepted": 0, "angle_from_the_leaving_atom": 109}]}, {"point": "saddle 1", "what": "Between the two ends of its descents, Si6–F10 forms.", "unstable_mode_per_cm": "184i", "that_mode_mostly_changes": ["Si6–F10"], "free_energy_at_25_C_kJ_per_mol": {"ωB97M-V": -5.1, "PBE0-D3(BJ)": -0.5, "r²SCAN-D4": -4.9, "LC-ωPBE-D3(BJ)": -3.4, "ωB97M-V in C-PCM": -10.7}, "energy_without_thermal_terms_by_ωB97M-V_kJ_per_mol": -86.2, "centre": "Si6", "centre's_charge": 1.93, "centre's_neighbours": [{"atoms": "Si6–O5", "group": "O(Si), which leaves", "length_ang": 1.646, "bond_order": 0.64, "charge": -0.99, "hydrogen_bonds_accepted": 0}, {"atoms": "Si6–O7", "group": "OH", "length_ang": 1.68, "bond_order": 0.65, "charge": -0.9, "hydrogen_bonds_accepted": 1, "angle_from_the_leaving_atom": 96}, {"atoms": "Si6–O8", "group": "OH", "length_ang": 1.645, "bond_order": 0.75, "charge": -0.91, "hydrogen_bonds_accepted": 0, "angle_from_the_leaving_atom": 117}, {"atoms": "Si6–O9", "group": "OH", "length_ang": 1.643, "bond_order": 0.75, "charge": -0.91, "hydrogen_bonds_accepted": 0, "angle_from_the_leaving_atom": 116}, {"atoms": "Si6–F10", "group": "F", "length_ang": 2.221, "bond_order": 0.21, "charge": -0.66, "hydrogen_bonds_accepted": 2, "angle_from_the_leaving_atom": 83}]}, {"point": "intermediate 1", "what": "an adduct", "molecules": "Si₂H₁₁N₃O₄F⁺ + 4 H₂O", "free_energy_at_25_C_kJ_per_mol": {"ωB97M-V": -37.3, "PBE0-D3(BJ)": -33.7, "r²SCAN-D4": -35.3, "LC-ωPBE-D3(BJ)": -36.8, "ωB97M-V in C-PCM": -53.6}, "energy_without_thermal_terms_by_ωB97M-V_kJ_per_mol": -119.2, "centre": "Si6", "centre's_charge": 1.93, "centre's_neighbours": [{"atoms": "Si6–O5", "group": "O(Si), which leaves", "length_ang": 1.738, "bond_order": 0.52, "charge": -1.0, "hydrogen_bonds_accepted": 0}, {"atoms": "Si6–O7", "group": "OH", "length_ang": 1.685, "bond_order": 0.67, "charge": -0.88, "hydrogen_bonds_accepted": 1, "angle_from_the_leaving_atom": 90}, {"atoms": "Si6–O8", "group": "OH", "length_ang": 1.681, "bond_order": 0.68, "charge": -0.88, "hydrogen_bonds_accepted": 1, "angle_from_the_leaving_atom": 90}, {"atoms": "Si6–O9", "group": "OH", "length_ang": 1.684, "bond_order": 0.67, "charge": -0.88, "hydrogen_bonds_accepted": 1, "angle_from_the_leaving_atom": 91}, {"atoms": "Si6–F10", "group": "F", "length_ang": 1.742, "bond_order": 0.48, "charge": -0.66, "hydrogen_bonds_accepted": 0, "angle_from_the_leaving_atom": 179}]}, {"point": "saddle 2", "what": "Between the two ends of its descents, Si6–O5 breaks and H27 moves from O12 to O5.", "unstable_mode_per_cm": "500i", "that_mode_mostly_changes": ["O12–H27", "O5–H27"], "free_energy_at_25_C_kJ_per_mol": {"ωB97M-V": -12.0, "PBE0-D3(BJ)": -8.1, "r²SCAN-D4": -14.5, "LC-ωPBE-D3(BJ)": -8.8, "ωB97M-V in C-PCM": -22.4}, "energy_without_thermal_terms_by_ωB97M-V_kJ_per_mol": -85.9, "centre": "Si6", "centre's_charge": 1.93, "centre's_neighbours": [{"atoms": "Si6–O5", "group": "OH(Si), which leaves", "length_ang": 2.102, "bond_order": 0.28, "charge": -0.92, "hydrogen_bonds_accepted": 0}, {"atoms": "Si6–O7", "group": "OH", "length_ang": 1.659, "bond_order": 0.7, "charge": -0.9, "hydrogen_bonds_accepted": 0, "angle_from_the_leaving_atom": 82}, {"atoms": "Si6–O8", "group": "OH", "length_ang": 1.648, "bond_order": 0.73, "charge": -0.9, "hydrogen_bonds_accepted": 1, "angle_from_the_leaving_atom": 87}, {"atoms": "Si6–O9", "group": "OH", "length_ang": 1.65, "bond_order": 0.74, "charge": -0.91, "hydrogen_bonds_accepted": 0, "angle_from_the_leaving_atom": 85}, {"atoms": "Si6–F10", "group": "F", "length_ang": 1.663, "bond_order": 0.55, "charge": -0.63, "hydrogen_bonds_accepted": 0, "angle_from_the_leaving_atom": 177}], "other_changing_bonds": [{"atoms": "O5–H27", "length_ang": 1.17, "bond_order": 0.45}, {"atoms": "O12–H27", "length_ang": 1.255, "bond_order": 0.38}]}, {"point": "the products' complex", "molecules": "SiH₈N₃O⁺ + SiH₃O₃F + 4 H₂O", "free_energy_at_25_C_kJ_per_mol": {"ωB97M-V": -48.0, "PBE0-D3(BJ)": -48.1, "r²SCAN-D4": -47.3, "LC-ωPBE-D3(BJ)": -40.3, "ωB97M-V in C-PCM": -59.3}, "energy_without_thermal_terms_by_ωB97M-V_kJ_per_mol": -125.2, "centre": "Si6", "centre's_charge": 2.0, "centre's_neighbours": [{"atoms": "Si6–O5", "group": "OH(Si), which leaves", "length_ang": 4.886, "bond_order": 0, "charge": -0.9, "hydrogen_bonds_accepted": 1}, {"atoms": "Si6–O7", "group": "OH", "length_ang": 1.621, "bond_order": 0.78, "charge": -0.94, "hydrogen_bonds_accepted": 0}, {"atoms": "Si6–O8", "group": "OH", "length_ang": 1.629, "bond_order": 0.75, "charge": -0.91, "hydrogen_bonds_accepted": 1}, {"atoms": "Si6–O9", "group": "OH", "length_ang": 1.618, "bond_order": 0.79, "charge": -0.94, "hydrogen_bonds_accepted": 0}, {"atoms": "Si6–F10", "group": "F", "length_ang": 1.611, "bond_order": 0.61, "charge": -0.59, "hydrogen_bonds_accepted": 0}]}], "barrier": {"at_25_C_kJ_per_mol": {"ωB97M-V": 29.8, "PBE0-D3(BJ)": 42.4, "r²SCAN-D4": 34.8, "LC-ωPBE-D3(BJ)": 34.4, "ωB97M-V in C-PCM": 33.2}, "range_over_the_methods_kJ_per_mol": 12.6, "that_range_as_percent_of_ωB97M-V's_barrier": 42, "by_ωB97M-V_it_runs": "from the reactants' complex to saddle 1", "its_parts_by_ωB97M-V_kJ_per_mol": {"energy_in_a_vacuum": -79.0, "the_continuum": 100.5, "zero_point_energy": 7.2, "thermal_enthalpy": 0.2, "minus_T_times_entropy": 0.9}, "the_same_rise_by_the_structures'_B3LYP-D4_kJ_per_mol": 45.2}, "rates": [{"celsius": 25, "barrier_by_ωB97M-V_kJ_per_mol": 29.8, "log10_of_the_rate_per_second_with_1_mol_per_L_of_etchant_with_its_parts_together": {"ωB97M-V": 7.6, "PBE0-D3(BJ)": 5.4, "r²SCAN-D4": 6.7, "LC-ωPBE-D3(BJ)": 6.8, "ωB97M-V in C-PCM": 7.0}}, {"celsius": 80, "barrier_by_ωB97M-V_kJ_per_mol": 29.7, "log10_of_the_rate_per_second_with_1_mol_per_L_of_etchant_with_its_parts_together": {"ωB97M-V": 8.5, "PBE0-D3(BJ)": 6.6, "r²SCAN-D4": 7.7, "LC-ωPBE-D3(BJ)": 7.8, "ωB97M-V in C-PCM": 8.0}}], "another_path": {"mechanism": "associative: the centre takes a new group, and the bond breaks afterwards", "points": ["the reactants' complex", "saddle 1", "intermediate 1", {"point": "saddle 3", "what": "Between the two ends of its descents, H27 moves from O12 to O5.", "unstable_mode_per_cm": "524i", "that_mode_mostly_changes": ["O12–H27", "O5–H27"], "free_energy_at_25_C_kJ_per_mol": {"ωB97M-V": -15.1, "PBE0-D3(BJ)": -10.2, "r²SCAN-D4": -15.8, "LC-ωPBE-D3(BJ)": -13.4, "ωB97M-V in C-PCM": -26.3}, "energy_without_thermal_terms_by_ωB97M-V_kJ_per_mol": -88.8, "centre": "Si6", "centre's_charge": 1.92, "centre's_neighbours": [{"atoms": "Si6–O5", "group": "OH(Si), which leaves", "length_ang": 1.9, "bond_order": 0.38, "charge": -0.91, "hydrogen_bonds_accepted": 0}, {"atoms": "Si6–O7", "group": "OH", "length_ang": 1.67, "bond_order": 0.69, "charge": -0.91, "hydrogen_bonds_accepted": 0, "angle_from_the_leaving_atom": 85}, {"atoms": "Si6–O8", "group": "OH", "length_ang": 1.652, "bond_order": 0.74, "charge": -0.93, "hydrogen_bonds_accepted": 0, "angle_from_the_leaving_atom": 91}, {"atoms": "Si6–O9", "group": "OH", "length_ang": 1.679, "bond_order": 0.68, "charge": -0.89, "hydrogen_bonds_accepted": 1, "angle_from_the_leaving_atom": 85}, {"atoms": "Si6–F10", "group": "F", "length_ang": 1.695, "bond_order": 0.52, "charge": -0.64, "hydrogen_bonds_accepted": 0, "angle_from_the_leaving_atom": 176}], "other_changing_bonds": [{"atoms": "O5–H27", "length_ang": 1.187, "bond_order": 0.43}, {"atoms": "O12–H27", "length_ang": 1.229, "bond_order": 0.4}]}, {"point": "intermediate 2", "what": "an adduct", "molecules": "Si₂H₁₁N₃O₄F⁺ + 4 H₂O", "free_energy_at_25_C_kJ_per_mol": {"ωB97M-V": -15.6, "PBE0-D3(BJ)": -9.1, "r²SCAN-D4": -13.7, "LC-ωPBE-D3(BJ)": -13.1, "ωB97M-V in C-PCM": -28.4}, "energy_without_thermal_terms_by_ωB97M-V_kJ_per_mol": -93.5, "centre": "Si6", "centre's_charge": 1.93, "centre's_neighbours": [{"atoms": "Si6–O5", "group": "OH(Si), which leaves", "length_ang": 1.891, "bond_order": 0.38, "charge": -0.87, "hydrogen_bonds_accepted": 0}, {"atoms": "Si6–O7", "group": "OH", "length_ang": 1.67, "bond_order": 0.69, "charge": -0.88, "hydrogen_bonds_accepted": 1, "angle_from_the_leaving_atom": 86}, {"atoms": "Si6–O8", "group": "OH", "length_ang": 1.668, "bond_order": 0.7, "charge": -0.88, "hydrogen_bonds_accepted": 1, "angle_from_the_leaving_atom": 86}, {"atoms": "Si6–O9", "group": "OH", "length_ang": 1.662, "bond_order": 0.7, "charge": -0.9, "hydrogen_bonds_accepted": 0, "angle_from_the_leaving_atom": 85}, {"atoms": "Si6–F10", "group": "F", "length_ang": 1.691, "bond_order": 0.53, "charge": -0.64, "hydrogen_bonds_accepted": 0, "angle_from_the_leaving_atom": 179}]}, {"point": "saddle 4", "what": "Between the two ends of its descents, Si6–O5 breaks.", "unstable_mode_per_cm": "125i", "that_mode_mostly_changes": ["O5–Si6"], "free_energy_at_25_C_kJ_per_mol": {"ωB97M-V": -16.2, "PBE0-D3(BJ)": -6.4, "r²SCAN-D4": -10.2, "LC-ωPBE-D3(BJ)": -8.7, "ωB97M-V in C-PCM": -31.3}, "energy_without_thermal_terms_by_ωB97M-V_kJ_per_mol": -89.5, "note": "By ωB97M-V, with the thermal terms, it lies under a neighbouring minimum, and so is no barrier from that side.", "centre": "Si6", "centre's_charge": 1.95, "centre's_neighbours": [{"atoms": "Si6–O5", "group": "OH(Si), which leaves", "length_ang": 2.247, "bond_order": 0.2, "charge": -0.88, "hydrogen_bonds_accepted": 0}, {"atoms": "Si6–O7", "group": "OH", "length_ang": 1.649, "bond_order": 0.72, "charge": -0.9, "hydrogen_bonds_accepted": 0, "angle_from_the_leaving_atom": 79}, {"atoms": "Si6–O8", "group": "OH", "length_ang": 1.627, "bond_order": 0.78, "charge": -0.92, "hydrogen_bonds_accepted": 0, "angle_from_the_leaving_atom": 85}, {"atoms": "Si6–O9", "group": "OH", "length_ang": 1.656, "bond_order": 0.71, "charge": -0.88, "hydrogen_bonds_accepted": 1, "angle_from_the_leaving_atom": 79}, {"atoms": "Si6–F10", "group": "F", "length_ang": 1.65, "bond_order": 0.57, "charge": -0.62, "hydrogen_bonds_accepted": 0, "angle_from_the_leaving_atom": 177}]}, "the products' complex"], "barrier_at_25_C_kJ_per_mol": {"ωB97M-V": 29.8, "PBE0-D3(BJ)": 42.4, "r²SCAN-D4": 34.8, "LC-ωPBE-D3(BJ)": 34.4, "ωB97M-V in C-PCM": 33.2}}, "net_reaction": {"about": "That bond's reaction with the neutral reagent, between separate molecules in the continuum with no explicit water, each at 1 mol/L but for water, which is pure. Against eight measured equilibria, ωB97M-V's net reactions are 28 kJ/mol (109%) too favourable for the four in which HF replaces a borate's OH, and 6 (47%) off on average for the rest. Against the NBS tables (Wagman et al., J. Phys. Chem. Ref. Data 11, Suppl. 2, 1982), ωB97M-V in SMD hydrates a lone HF 14 kJ/mol (43%) too weakly, and a water 4 kJ/mol (16%) too strongly, which by itself makes the side with HF too high.", "smiles": "F + N[Si](N)(N)O[Si](O)(O)O >> N[Si](N)(N)O + O[Si](O)(O)F", "free_energy_at_25_C_kJ_per_mol": {"ωB97M-V": -28.2, "PBE0-D3(BJ)": -23.2, "r²SCAN-D4": -28.6, "LC-ωPBE-D3(BJ)": -23.5, "CCSD(T)": -28.8, "ωB97M-V in C-PCM": -26.4}, "energy_without_thermal_terms_by_ωB97M-V_kJ_per_mol": -11.2}, "starts_in_the_search": 10362, "series": ["Si(OH)₃ bound to another Si through O, in which what changes is the group that leaves", "Si(OH)₃–OSi(NH₂)₃ with each etchant"], "structures_ang": {"the separate cluster": ["N -0.229 -0.606 -2.475", "Si -0.112 0.302 -1.038", "N 0.829 1.681 -1.358", "N -1.522 0.916 -0.222", "O 0.503 -0.795 0.056", "Si 0.556 -0.918 1.683", "O 2.072 -0.787 2.280", "O -0.428 0.244 2.290", "O 0.147 -2.424 2.173", "H -0.582 -0.177 -3.327", "H -0.462 -1.596 -2.439", "H 1.677 1.617 -1.917", "H 0.871 2.460 -0.706", "H -1.877 1.817 -0.541", "H -2.312 0.276 -0.131", "H 2.533 0.060 2.184", "H -0.942 0.701 1.571", "H -0.721 -2.770 1.918"], "the reactants' complex": ["N 1.940 -2.029 -0.455", "Si 0.504 -0.936 -0.834", "N 1.102 0.390 -1.716", "N -0.690 -1.752 -1.720", "O -0.033 -0.585 0.637", "Si 0.010 0.061 2.150", "O 0.414 1.634 2.011", "O 1.100 -0.723 3.069", "O -1.419 -0.180 2.881", "F -3.393 1.118 1.727", "O -2.886 0.045 -2.264", "O -0.170 2.613 -0.444", "O 3.461 -0.862 1.656", "O -2.781 1.936 -0.394", "H 2.489 -2.279 -1.289", "H 1.642 -2.916 -0.027", "H 2.071 0.682 -1.577", "H 0.867 0.444 -2.708", "H -0.465 -2.055 -2.669", "H -1.219 -2.484 -1.243", "H 0.220 2.095 1.157", "H 2.009 -0.788 2.692", "H -2.201 0.290 2.496", "H -1.832 2.232 -0.406", "H -3.092 1.496 0.729", "H -3.697 -0.485 -2.239", "H -2.152 -0.593 -2.088", "H 0.115 3.480 -0.770", "H 0.293 1.934 -1.000", "H 3.863 0.007 1.491", "H 4.182 -1.414 1.998", "H 2.599 -1.590 0.232", "H -2.849 1.212 -1.083"], "saddle 1": ["N 1.753 0.373 -2.401", "Si 0.524 0.400 -1.279", "N -0.084 2.043 -0.853", "N -0.910 -0.422 -1.995", "O 0.859 -0.291 0.103", "Si 0.923 -0.731 1.688", "O 2.128 0.351 2.133", "O -0.289 -0.203 2.666", "O 1.677 -2.157 2.003", "F -0.677 -2.139 1.063", "O -2.700 -0.771 0.155", "O 1.965 2.808 0.895", "O -2.323 1.852 0.774", "O -0.333 -3.066 -1.382", "H 2.732 0.449 -2.131", "H 1.605 0.572 -3.389", "H 0.660 2.508 -0.266", "H -0.275 2.650 -1.661", "H -1.750 -0.382 -1.370", "H -0.694 -1.454 -2.045", "H 2.377 0.366 3.068", "H -0.406 -2.817 -0.424", "H 1.111 -2.926 1.832", "H -3.537 -1.257 0.129", "H -1.183 -0.098 -2.932", "H -2.024 -1.378 0.562", "H -1.100 -0.729 2.604", "H 2.817 3.003 0.477", "H 2.105 1.961 1.386", "H -2.029 1.923 1.695", "H -2.550 0.898 0.651", "H 0.584 -3.353 -1.505", "H -0.957 2.019 -0.250"], "intermediate 1": ["N -0.369 -2.207 0.031", "Si -0.992 -0.540 0.369", "N -0.898 -0.537 2.190", "N -2.559 -0.440 -0.198", "O 0.012 0.535 -0.150", "Si 1.305 1.673 -0.385", "O 0.510 2.791 0.593", "O 1.010 1.647 -2.040", "O 2.403 0.594 0.299", "F 2.595 2.817 -0.638", "O -1.006 2.174 2.752", "O 0.199 -2.407 -2.655", "O -0.642 0.042 -3.453", "O 1.772 -1.546 1.814", "H -1.017 -2.959 0.303", "H 0.515 -2.356 0.555", "H 0.035 -0.875 2.495", "H -1.005 0.456 2.537", "H -3.271 -1.143 -0.010", "H -2.954 0.439 -0.526", "H 0.990 3.626 0.692", "H 1.593 2.223 -2.555", "H 3.309 0.934 0.337", "H -1.609 -1.113 2.657", "H 2.521 -1.959 2.268", "H -1.886 2.566 2.641", "H -0.484 2.472 1.963", "H -0.133 -1.541 -3.013", "H -0.304 -3.091 -3.123", "H -0.074 0.653 -2.919", "H -1.545 0.192 -3.133", "H -0.160 -2.340 -1.003", "H 2.139 -0.779 1.305"], "saddle 2": ["N 0.792 -1.144 -2.044", "Si 0.460 0.456 -1.560", "N 1.877 1.358 -1.540", "N -0.756 1.166 -2.765", "O -0.354 0.591 -0.161", "Si -2.187 -0.296 0.361", "O -2.175 -0.739 -1.238", "O -1.343 -1.219 1.433", "O -2.628 1.231 0.807", "F -3.677 -0.937 0.730", "O 1.108 -2.151 0.617", "O 0.855 1.377 1.789", "O -0.646 0.242 3.709", "O 2.858 -0.374 1.768", "H 0.030 -1.715 -2.409", "H 1.646 -1.317 -2.576", "H 2.617 1.223 -2.225", "H 1.943 2.262 -1.077", "H -0.439 1.120 -3.741", "H -0.977 2.152 -2.569", "H 1.211 -3.111 0.701", "H -0.432 -1.510 1.182", "H -1.963 1.918 0.657", "H -2.939 -1.260 -1.528", "H -1.639 0.637 -2.689", "H 1.069 -1.961 -0.355", "H 0.225 0.981 0.778", "H 1.677 0.803 1.814", "H -1.401 0.741 4.056", "H -1.022 -0.357 3.025", "H 0.318 1.088 2.578", "H 3.562 -0.163 1.136", "H 2.329 -1.090 1.338"], "the products' complex": ["N 1.937 -2.898 -0.134", "Si 0.802 -1.961 -0.950", "N 0.163 -2.763 -2.283", "N -0.471 -1.662 0.343", "O 1.279 -0.452 -1.360", "Si -1.265 2.632 1.449", "O -2.691 2.202 0.810", "O -0.103 2.614 0.308", "O -0.842 1.839 2.795", "F -1.508 4.153 1.922", "O -0.498 1.374 -2.114", "O -2.477 0.055 -0.800", "O 0.823 -0.221 2.462", "O 2.165 1.237 0.616", "H 2.214 -2.707 0.827", "H 2.655 -3.415 -0.638", "H -0.136 -3.735 -2.249", "H -0.211 -2.269 -3.090", "H -0.067 -1.183 1.179", "H -0.893 -2.537 0.677", "H -0.436 1.900 -2.926", "H 0.789 2.206 0.487", "H -0.245 1.043 2.744", "H -2.715 1.393 0.234", "H -1.252 -1.067 -0.011", "H -0.380 1.996 -1.358", "H 0.635 0.206 -1.748", "H -3.247 -0.320 -1.252", "H -1.918 0.475 -1.496", "H 1.270 -0.632 3.217", "H 1.516 0.250 1.941", "H 2.050 0.632 -0.154", "H 3.055 1.615 0.551"], "saddle 3": ["N 0.803 -1.518 -1.746", "Si 0.535 0.094 -1.285", "N 1.973 0.961 -1.363", "N -0.616 1.024 -2.361", "O -0.246 0.139 0.161", "Si -1.915 -0.589 0.704", "O -2.133 -0.944 -0.913", "O -1.149 -1.678 1.682", "O -2.231 0.961 1.267", "F -3.449 -1.149 1.158", "O 1.481 -2.427 0.937", "O 0.944 1.264 1.935", "O -1.525 2.954 -0.534", "O 2.762 -0.528 2.410", "H 0.000 -2.146 -1.797", "H 1.451 -1.705 -2.511", "H 1.993 1.979 -1.338", "H 2.846 0.561 -1.025", "H -0.212 1.328 -3.254", "H -0.972 1.869 -1.844", "H 1.699 -3.366 1.035", "H -0.204 -1.864 1.497", "H -3.099 1.054 1.687", "H -2.963 -1.392 -1.128", "H -1.447 0.452 -2.560", "H 1.407 -2.264 -0.033", "H 0.312 0.707 1.041", "H 1.685 0.617 2.189", "H 0.380 1.376 2.718", "H -1.830 2.316 0.155", "H -2.307 3.481 -0.759", "H 3.623 -0.302 2.026", "H 2.405 -1.264 1.851"], "intermediate 2": ["N 0.310 -1.621 1.879", "Si 0.680 -0.079 1.297", "N 0.202 1.102 2.388", "N 2.455 0.247 1.013", "O 0.074 0.117 -0.240", "Si 0.377 -0.869 -1.825", "O 0.798 0.595 -2.509", "O -1.238 -1.281 -1.754", "O 1.489 -1.703 -0.914", "F 0.668 -1.753 -3.237", "O 2.322 2.276 -0.903", "O -1.622 1.885 -0.438", "O -2.465 -1.736 0.719", "O -3.423 0.777 1.151", "H 0.566 -2.436 1.324", "H 0.409 -1.808 2.876", "H 0.539 2.061 2.333", "H -0.695 1.045 2.866", "H 2.891 -0.548 0.527", "H 2.987 0.421 1.875", "H 1.810 1.757 -1.566", "H -1.544 -1.834 -2.489", "H 1.955 -2.422 -1.365", "H 1.027 0.551 -3.450", "H 2.570 1.076 0.372", "H 3.134 2.545 -1.359", "H -0.671 0.907 -0.357", "H -2.390 1.544 0.113", "H -1.952 1.960 -1.347", "H -2.098 -1.620 -0.186", "H -1.665 -1.795 1.282", "H -3.145 -0.170 1.030", "H -4.356 0.808 0.893"], "saddle 4": ["N 0.854 -1.465 -1.747", "Si 0.613 0.163 -1.324", "N 2.034 1.039 -1.520", "N -0.623 1.019 -2.370", "O -0.128 0.233 0.135", "Si -2.083 -0.674 0.770", "O -2.122 -0.969 -0.852", "O -1.170 -1.643 1.704", "O -2.304 0.897 1.245", "F -3.564 -1.259 1.202", "O 1.372 -2.404 0.943", "O 1.082 1.366 2.086", "O -1.577 2.928 -0.549", "O 2.805 -0.666 2.520", "H 0.037 -2.075 -1.772", "H 1.477 -1.679 -2.526", "H 2.047 2.057 -1.514", "H 2.934 0.651 -1.244", "H -0.276 1.309 -3.292", "H -0.992 1.862 -1.862", "H 1.531 -3.356 1.029", "H -0.239 -1.849 1.447", "H -3.152 1.074 1.683", "H -2.894 -1.456 -1.177", "H -1.439 0.408 -2.513", "H 1.365 -2.216 -0.027", "H 0.334 0.708 0.914", "H 1.750 0.670 2.331", "H 0.500 1.455 2.856", "H -1.870 2.268 0.120", "H -2.371 3.441 -0.766", "H 3.686 -0.506 2.149", "H 2.386 -1.331 1.922"]}, "run_times": ["search by a learned potential (OrbMol-v2) plus a model of solvation (33 atoms): 1,123 s on 32 vCPUs (AMD EPYC).", "convergence of saddles, with the descents to their ends, by B3LYP-D4 in C-PCM water, in PySCF, 4 runs (33 atoms): 807 to 1,673 s each on 16 vCPUs (AMD EPYC, Intel Xeon).", "relaxation of the lowest candidates by B3LYP-D4 in C-PCM water, in PySCF, 4 runs (33 atoms): 295 to 846 s each on 16 vCPUs (AMD EPYC).", "vibrations by B3LYP-D4 in C-PCM water, in PySCF, 8 runs (33 atoms): 767 to 1,240 s each on 32 vCPUs (AMD EPYC, Intel Xeon).", "search by a learned potential (OrbMol-v2) plus a model of solvation, 3 runs (12 to 18 atoms): 99 to 392 s each on 16 vCPUs (AMD EPYC).", "relaxation of the lowest candidates by B3LYP-D4 in C-PCM water, in PySCF (18 atoms): 226 s on 8 vCPUs (Intel Xeon).", "vibrations by B3LYP-D4 in C-PCM water, in PySCF (18 atoms): 260 s on 16 vCPUs (Intel Xeon).", "relaxation of the lowest candidates by B3LYP-D4 in C-PCM water, in PySCF, 4 runs (2 to 15 atoms): 12 to 165 s each on 4 vCPUs (AMD EPYC, Intel Xeon).", "vibrations by B3LYP-D4 in C-PCM water, in PySCF, 4 runs (2 to 15 atoms): 7 to 311 s each on 4 vCPUs (AMD EPYC).", "search by a learned potential (OrbMol-v2) plus a model of solvation, 2 runs (2 to 8 atoms): 11 to 142 s each on 4 vCPUs (AMD EPYC).", "def2-TZVPD single points in PySCF, in four functionals in SMD water, and in ωB97M-V also in C-PCM and a vacuum, 8 runs (33 atoms): 800 to 1,119 s each on 8 vCPUs (AMD EPYC).", "def2-TZVPD single points in PySCF, in four functionals in SMD water, and in ωB97M-V also in C-PCM and a vacuum, 5 runs (2 to 18 atoms): 11 to 283 s each on 4 vCPUs (AMD EPYC)."]}